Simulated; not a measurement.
{"material": "amorphous Al₀.₈Y₀.₂O₁.₅ on GaSb", "family": "amorphous insulators on silicon, germanium and other cubic channels", "design": {"channel": "GaSb", "host": "Al", "guest": "Y", "share": 0.2, "nitrogen": 0}, "what": "one periodic stack of amorphous Al₀.₈Y₀.₂O₁.₅ and GaSb(001), with two interfaces", "formula": "Al56Ga48Y14O117Sb40", "method": "A stack is periodic, with two abrupt interfaces on GaSb(001), and has no native oxide, interlayer, hydrogen or fixed charge. Both of the channel's faces end in Ga. The insulator has just enough extra anions to take the electrons of the faces' cut bonds. The insulator was melted and quenched between the faces by the learned potential PET-MAD, with every mass set to 25 u, under restraints that keep the channel whole, its back bonds free of anions, the anions apart and the film unpolarised. Then r²SCAN relaxed it for up to about eight steps at one k-point, with the channel's inner planes held, and lined up the two sides by the potentials at their atoms. The insulator's edges are medians over 6 cells of the glass alone, which PET-MAD quenched and r²SCAN relaxed. They are from PBE0 with 1/ε∞ of exact exchange, in one snapshot of PET-MAD's zero-point and 300 K vibrations. The channel's edges are HSE06's at r²SCAN's lattice, with the valence edge raised as spin–orbit coupling raises r²SCAN's. The code is our DFT code, but for the channel's lattice and spin–orbit shift and the glass's ε∞, which are VASP's.", "check_against_measurements": {"summary": "This method failed its check, against internal photoemission from one group on 12 channels and photoemission from seven groups on silicon. Between channels, a change in the insulator's conduction edge over the channel's valence edge was 0.68 eV off (root mean square), where 0.5 was allowed and predicting no change gives 0.70. A change of insulator was 0.69 eV off for electrons, against 0.64, and 0.87 for holes, against 0.92. Without silica, both were about twice as far off as predicting no change. Against internal photoemission, the conduction edges of insulators other than silica lay 0.5 eV too low on silicon, on average, and 0.5 eV too high on germanium. Barriers for holes were 0.7 eV too high on average, and Al₂O₃'s and HfO₂'s on silicon 0.9 to 2.3 eV too high. Nine of the alloy channels weren't compared, SiGe among them. The channel's gap, which the barrier for electrons subtracts, is unchecked, as are the density, the permittivity and the bonds.", "properties": {}}, "caveats": ["The potential feels no long-range field, and it sets where the ions near the interface end up, and so the interface's dipole. Melting eight pairs again in r²SCAN moved their mean barriers by up to 0.7 eV, and the standard errors leave that out.", "A stack has a gap if r²SCAN gives it over 0.3 eV at its one k-point. The others are averaged in, and the mean is unsound if they are the majority.", "By our own rule, a cell is partly crystallised if its cations' strongest Bragg peak is over half a perfect crystal's. Glassy ones have 0.15 to 0.4 of it, and some lie between.", "The hybrid's gaps of these glasses can miss those of real films by about 2 eV either way. Silica's is 9.9 eV against a measured 8.9 (Afanas'ev and Stesmans, 2000)."], "against_photoemission": "This very pair wasn't compared. In the check's Al₂O₃ on GaSb, the insulator's conduction edge over the channel's valence edge is within 0.1 eV of one group's measured value, and the barrier for holes is 1.14 eV above what follows from that group's gap of the insulator. This design may miss by another amount.", "this_stack": {"electron_barrier_ev": 1.916, "hole_barrier_ev": 4.461, "r2scan_gap_at_one_k_point_ev": 0.984}, "mean_of_all_stacks": {"electron_barrier_ev": 2.418, "hole_barrier_ev": 3.958, "percent_with_a_gap": 100.0}, "partly_crystallised": false, "strongest_bragg_peak_of_the_cations": 0.3, "mean_atom_of_the_channel_faces": {"bonds_to_insulator_anions": 2.062, "bonds_to_insulator_cations": 0.188, "bonds_along_the_face": 0.0, "share_with_under_four_bonds": 0.125}, "largest_force_left_ev_angstrom": 0.042, "quench_ps": 13.8, "structure_from_learned_potential": {"lattice_angstrom": [[12.272, 0.0, 0.0], [0.0, 12.272, 0.0], [0.0, 0.0, 32.98]], "sites_fractional": [["Ga", 0.9668, 0.9534, 0.4487], ["Ga", 0.2009, 0.2787, 0.4699], ["Ga", 0.0779, 0.4946, 0.4893], ["Ga", 0.2193, 0.7387, 0.4711], ["Ga", 0.5368, 0.0225, 0.46], ["Ga", 0.7399, 0.2237, 0.47], ["Ga", 0.5647, 0.5514, 0.4691], ["Ga", 0.7564, 0.7528, 0.4499], ["Sb", 0.1076, 0.3977, 0.4159], ["Sb", 0.3664, 0.1377, 0.4288], ["Sb", 0.1292, 0.8598, 0.4129], ["Sb", 0.3799, 0.6281, 0.4282], ["Sb", 0.6368, 0.3794, 0.4241], ["Sb", 0.8742, 0.127, 0.4177], ["Sb", 0.6224, 0.8811, 0.4103], ["Sb", 0.8904, 0.6087, 0.4214], ["Ga", 0.9974, 0.2514, 0.3715], ["Ga", 0.2561, 0.006, 0.3749], ["Ga", 0.9913, 0.7385, 0.371], ["Ga", 0.2583, 0.5073, 0.3744], ["Ga", 0.4977, 0.2534, 0.3771], ["Ga", 0.753, 0.0056, 0.3693], ["Ga", 0.492, 0.7463, 0.3727], ["Ga", 0.7569, 0.5038, 0.3735], ["Sb", 0.125, 0.125, 0.3256], ["Sb", 0.375, 0.375, 0.3256], ["Sb", 0.125, 0.625, 0.3256], ["Sb", 0.375, 0.875, 0.3256], ["Sb", 0.625, 0.125, 0.3256], ["Sb", 0.875, 0.375, 0.3256], ["Sb", 0.625, 0.625, 0.3256], ["Sb", 0.875, 0.875, 0.3256], ["Ga", 0.0, 0.0, 0.2791], ["Ga", 0.25, 0.25, 0.2791], ["Ga", 0.0, 0.5, 0.2791], ["Ga", 0.25, 0.75, 0.2791], ["Ga", 0.5, 0.0, 0.2791], ["Ga", 0.75, 0.25, 0.2791], ["Ga", 0.5, 0.5, 0.2791], ["Ga", 0.75, 0.75, 0.2791], ["Sb", 0.125, 0.375, 0.2326], ["Sb", 0.375, 0.125, 0.2326], ["Sb", 0.125, 0.875, 0.2326], ["Sb", 0.375, 0.625, 0.2326], ["Sb", 0.625, 0.375, 0.2326], ["Sb", 0.875, 0.125, 0.2326], ["Sb", 0.625, 0.875, 0.2326], ["Sb", 0.875, 0.625, 0.2326], ["Ga", 0.0, 0.25, 0.1861], ["Ga", 0.25, 0.0, 0.1861], ["Ga", 0.0, 0.75, 0.1861], ["Ga", 0.25, 0.5, 0.1861], ["Ga", 0.5, 0.25, 0.1861], ["Ga", 0.75, 0.0, 0.1861], ["Ga", 0.5, 0.75, 0.1861], ["Ga", 0.75, 0.5, 0.1861], ["Sb", 0.125, 0.125, 0.1395], ["Sb", 0.375, 0.375, 0.1395], ["Sb", 0.125, 0.625, 0.1395], ["Sb", 0.375, 0.875, 0.1395], ["Sb", 0.625, 0.125, 0.1395], ["Sb", 0.875, 0.375, 0.1395], ["Sb", 0.625, 0.625, 0.1395], ["Sb", 0.875, 0.875, 0.1395], ["Ga", 0.0001, 0.0053, 0.093], ["Ga", 0.2487, 0.2473, 0.0916], ["Ga", 0.0036, 0.5009, 0.0938], ["Ga", 0.2578, 0.74, 0.093], ["Ga", 0.4968, 0.001, 0.0919], ["Ga", 0.7489, 0.25, 0.0933], ["Ga", 0.5005, 0.5024, 0.092], ["Ga", 0.7506, 0.7472, 0.0942], ["Sb", 0.1282, 0.3805, 0.0482], ["Sb", 0.3712, 0.1198, 0.041], ["Sb", 0.1357, 0.8789, 0.0478], ["Sb", 0.3881, 0.631, 0.0449], ["Sb", 0.6362, 0.3805, 0.0441], ["Sb", 0.8818, 0.1382, 0.0477], ["Sb", 0.6195, 0.8643, 0.0495], ["Sb", 0.8702, 0.6138, 0.0466], ["Ga", 0.9903, 0.2793, 0.0002], ["Ga", 0.277, 0.9624, 0.9933], ["Ga", 0.9593, 0.791, 0.0197], ["Ga", 0.2799, 0.4768, 0.0034], ["Ga", 0.4702, 0.2908, 0.0064], ["Ga", 0.7598, 0.9954, 0.0118], ["Ga", 0.576, 0.7095, 0.9903], ["Ga", 0.7705, 0.4794, 0.9891], ["O", 0.5634, 0.4565, 0.8908], ["O", 0.2338, 0.5247, 0.5832], ["O", 0.0295, 0.0876, 0.7963], ["O", 0.3376, 0.9546, 0.6566], ["O", 0.6372, 0.5275, 0.7176], ["Al", 0.6201, 0.2393, 0.6029], ["O", 0.3197, 0.7132, 0.6685], ["O", 0.7434, 0.3712, 0.6679], ["O", 0.6604, 0.2685, 0.9377], ["O", 0.8336, 0.2142, 0.7983], ["Al", 0.1205, 0.8158, 0.7349], ["O", 0.7016, 0.8466, 0.626], ["O", 0.1294, 0.9015, 0.8611], ["Al", 0.6641, 0.4592, 0.7619], ["Al", 0.4573, 0.9981, 0.6256], ["Al", 0.6605, 0.2823, 0.6935], ["Al", 0.1473, 0.1644, 0.8015], ["O", 0.5405, 0.9662, 0.5128], ["Al", 0.5048, 0.5789, 0.9112], ["Al", 0.7981, 0.8265, 0.9473], ["O", 0.3625, 0.8077, 0.8906], ["O", 0.1562, 0.9318, 0.7095], ["Al", 0.9079, 0.4805, 0.7968], ["Al", 0.0916, 0.9594, 0.8133], ["O", 0.7915, 0.6121, 0.8657], ["Y", 0.363, 0.1687, 0.562], ["Y", 0.8738, 0.8922, 0.5313], ["O", 0.8988, 0.3845, 0.9737], ["Y", 0.6608, 0.5118, 0.6395], ["Al", 0.0782, 0.0787, 0.5263], ["Al", 0.3131, 0.2952, 0.8063], ["O", 0.5522, 0.184, 0.5596], ["Al", 0.763, 0.2398, 0.8459], ["O", 0.0156, 0.9729, 0.5012], ["O", 0.9684, 0.6025, 0.779], ["O", 0.4254, 0.9252, 0.8127], ["Al", 0.2653, 0.014, 0.696], ["O", 0.2361, 0.285, 0.5743], ["Al", 0.0207, 0.1837, 0.9248], ["O", 0.2222, 0.221, 0.7619], ["O", 0.4696, 0.8402, 0.6186], ["O", 0.8429, 0.7018, 0.9312], ["Y", 0.3862, 0.537, 0.6569], ["O", 0.702, 0.3278, 0.7454], ["Al", 0.5068, 0.8962, 0.5577], ["O", 0.085, 0.1081, 0.8873], ["Al", 0.7217, 0.6189, 0.9178], ["Al", 0.4148, 0.4986, 0.7707], ["O", 0.1528, 0.6903, 0.9091], ["O", 0.4716, 0.641, 0.9578], ["O", 0.8374, 0.5058, 0.609], ["O", 0.7411, 0.1211, 0.8761], ["Al", 0.7425, 0.6518, 0.8166], ["Al", 0.8273, 0.0895, 0.7008], ["O", 0.6336, 0.1243, 0.4835], ["O", 0.8828, 0.293, 0.5894], ["O", 0.4106, 0.1401, 0.6239], ["Al", 0.1231, 0.7588, 0.8654], ["Al", 0.8444, 0.2905, 0.7489], ["Al", 0.3773, 0.9325, 0.9171], ["Y", 0.5239, 0.8112, 0.8539], ["O", 0.5972, 0.5299, 0.527], ["Y", 0.8621, 0.6786, 0.5915], ["O", 0.656, 0.9155, 0.8361], ["Al", 0.346, 0.7149, 0.7201], ["O", 0.7658, 0.4777, 0.9279], ["O", 0.9684, 0.5283, 0.6859], ["Al", 0.2802, 0.4108, 0.5537], ["O", 0.1304, 0.6342, 0.4983], ["O", 0.647, 0.3736, 0.5837], ["O", 0.0849, 0.198, 0.9715], ["O", 0.5631, 0.6675, 0.6588], ["Al", 0.2065, 0.6169, 0.783], ["Al", 0.4217, 0.2269, 0.6676], ["O", 0.2011, 0.4056, 0.508], ["O", 0.3753, 0.5832, 0.8912], ["Al", 0.915, 0.6452, 0.8899], ["O", 0.2874, 0.1629, 0.6933], ["O", 0.7308, 0.1449, 0.6101], ["O", 0.9871, 0.7844, 0.5642], ["Al", 0.3518, 0.0404, 0.828], ["O", 0.0256, 0.3213, 0.9044], ["Y", 0.0571, 0.2994, 0.5613], ["O", 0.6438, 0.6799, 0.48], ["O", 0.6958, 0.1461, 0.7047], ["Al", 0.0259, 0.5534, 0.7334], ["O", 0.2121, 0.5478, 0.9608], ["Al", 0.3129, 0.5014, 0.8568], ["O", 0.8088, 0.9883, 0.6631], ["Al", 0.5766, 0.0701, 0.7102], ["O", 0.7638, 0.9196, 0.9091], ["O", 0.3865, 0.8751, 0.97], ["Al", 0.9061, 0.4014, 0.9179], ["Al", 0.0882, 0.3688, 0.8599], ["O", 0.7932, 0.2516, 0.5216], ["Al", 0.4526, 0.9242, 0.7607], ["O", 0.5816, 0.9782, 0.7502], ["O", 0.1062, 0.2024, 0.5015], ["O", 0.9827, 0.4298, 0.8352], ["O", 0.9791, 0.7407, 0.8602], ["Y", 0.3132, 0.7109, 0.9423], ["O", 0.5424, 0.465, 0.7942], ["Al", 0.7586, 0.9832, 0.8619], ["O", 0.4157, 0.3759, 0.5448], ["O", 0.183, 0.4716, 0.8764], ["O", 0.6793, 0.6421, 0.5925], ["O", 0.6358, 0.305, 0.8469], ["Y", 0.9093, 0.3772, 0.6498], ["Al", 0.9967, 0.661, 0.6667], ["O", 0.6561, 0.8198, 0.9601], ["O", 0.4488, 0.8007, 0.7357], ["O", 0.1786, 0.28, 0.8322], ["Al", 0.6879, 0.0035, 0.6267], ["O", 0.7702, 0.0383, 0.5454], ["O", 0.214, 0.0378, 0.811], ["Al", 0.6271, 0.0721, 0.5368], ["Y", 0.5958, 0.6964, 0.7231], ["O", 0.1358, 0.6836, 0.8207], ["Y", 0.1393, 0.7011, 0.5626], ["Al", 0.89, 0.0812, 0.7906], ["Al", 0.1823, 0.0118, 0.8932], ["Al", 0.9784, 0.7296, 0.805], ["O", 0.2025, 0.0447, 0.5486], ["O", 0.9795, 0.1259, 0.5613], ["O", 0.9294, 0.4029, 0.7531], ["Al", 0.3326, 0.8223, 0.6356], ["O", 0.6024, 0.6727, 0.8931], ["O", 0.3793, 0.3809, 0.9815], ["O", 0.978, 0.4488, 0.5281], ["O", 0.6871, 0.0521, 0.9642], ["O", 0.5694, 0.0139, 0.6616], ["Al", 0.7903, 0.8421, 0.6689], ["O", 0.6794, 0.6063, 0.9727], ["O", 0.2136, 0.5017, 0.6698], ["Al", 0.1415, 0.5034, 0.6247], ["O", 0.3756, 0.3615, 0.6763], ["O", 0.226, 0.9601, 0.9397], ["Al", 0.3549, 0.1558, 0.7455], ["O", 0.4818, 0.1795, 0.7177], ["O", 0.5634, 0.2663, 0.6527], ["O", 0.8441, 0.0193, 0.7465], ["O", 0.4081, 0.5849, 0.7283], ["O", 0.0707, 0.382, 0.6215], ["O", 0.3243, 0.5618, 0.8071], ["O", 0.5192, 0.9495, 0.9056], ["Y", 0.8071, 0.4134, 0.5508], ["O", 0.351, 0.3738, 0.7628], ["O", 0.0608, 0.6263, 0.6204], ["O", 0.3867, 0.1671, 0.8024], ["O", 0.5873, 0.9912, 0.5865], ["Al", 0.1295, 0.5498, 0.9184], ["O", 0.889, 0.747, 0.6539], ["O", 0.8586, 0.9808, 0.825], ["Al", 0.6517, 0.675, 0.5364], ["Y", 0.7377, 0.8874, 0.7768], ["O", 0.2353, 0.8246, 0.5971], ["O", 0.3852, 0.3772, 0.8441], ["O", 0.3242, 0.0358, 0.8803], ["Y", 0.2288, 0.3624, 0.7114], ["O", 0.7319, 0.8072, 0.715], ["O", 0.8153, 0.3338, 0.8812], ["O", 0.8971, 0.215, 0.7074], ["O", 0.8857, 0.1613, 0.9389], ["O", 0.4943, 0.5041, 0.609], ["O", 0.7642, 0.5157, 0.795], ["O", 0.5519, 0.7632, 0.5569], ["O", 0.0518, 0.7034, 0.7131], ["O", 0.8501, 0.8664, 0.4671], ["O", 0.3875, 0.9736, 0.5699], ["Al", 0.5295, 0.4432, 0.5631], ["Al", 0.8371, 0.1621, 0.5656], ["Al", 0.7484, 0.1583, 0.9315], ["O", 0.2452, 0.8144, 0.5191], ["O", 0.0478, 0.8499, 0.7818], ["Al", 0.2597, 0.9173, 0.556], ["Al", 0.6813, 0.3704, 0.9025], ["O", 0.2351, 0.7342, 0.752], ["O", 0.6226, 0.7132, 0.7969], ["O", 0.8668, 0.8809, 0.9891], ["O", 0.7832, 0.7367, 0.5358], ["Al", 0.631, 0.9443, 0.9354], ["O", 0.9852, 0.534, 0.9123], ["Al", 0.53, 0.3951, 0.8425], ["O", 0.1543, 0.5106, 0.7519], ["O", 0.352, 0.011, 0.7407], ["O", 0.8364, 0.7512, 0.7999], ["Al", 0.59, 0.7495, 0.6141]]}, "structure_after_r2scan": {"lattice_angstrom": [[12.272, 0.0, 0.0], [0.0, 12.272, 0.0], [0.0, 0.0, 32.98]], "sites_fractional": [["Ga", 0.9664, 0.9502, 0.4474], ["Ga", 0.2049, 0.27, 0.4688], ["Ga", 0.0812, 0.4873, 0.4872], ["Ga", 0.2192, 0.7331, 0.4697], ["Ga", 0.5351, 0.0195, 0.4588], ["Ga", 0.7397, 0.2187, 0.4684], ["Ga", 0.5629, 0.5477, 0.4677], ["Ga", 0.7528, 0.752, 0.449], ["Sb", 0.1141, 0.3903, 0.4149], ["Sb", 0.3661, 0.1354, 0.4291], ["Sb", 0.1278, 0.8555, 0.4122], ["Sb", 0.3805, 0.6261, 0.428], ["Sb", 0.6378, 0.3782, 0.424], ["Sb", 0.8753, 0.1243, 0.4169], ["Sb", 0.6211, 0.8801, 0.4092], ["Sb", 0.8872, 0.6072, 0.4225], ["Ga", 0.9973, 0.2509, 0.3711], ["Ga", 0.2538, 0.0039, 0.3749], ["Ga", 0.989, 0.7352, 0.3707], ["Ga", 0.259, 0.507, 0.3739], ["Ga", 0.4977, 0.2537, 0.3771], ["Ga", 0.7527, 0.005, 0.3688], ["Ga", 0.4905, 0.7448, 0.3721], ["Ga", 0.7564, 0.5029, 0.3731], ["Sb", 0.125, 0.125, 0.3256], ["Sb", 0.375, 0.375, 0.3256], ["Sb", 0.125, 0.625, 0.3256], ["Sb", 0.375, 0.875, 0.3256], ["Sb", 0.625, 0.125, 0.3256], ["Sb", 0.875, 0.375, 0.3256], ["Sb", 0.625, 0.625, 0.3256], ["Sb", 0.875, 0.875, 0.3256], ["Ga", 0.0, 0.0, 0.2791], ["Ga", 0.25, 0.25, 0.2791], ["Ga", 0.0, 0.5, 0.2791], ["Ga", 0.25, 0.75, 0.2791], ["Ga", 0.5, 0.0, 0.2791], ["Ga", 0.75, 0.25, 0.2791], ["Ga", 0.5, 0.5, 0.2791], ["Ga", 0.75, 0.75, 0.2791], ["Sb", 0.125, 0.375, 0.2326], ["Sb", 0.375, 0.125, 0.2326], ["Sb", 0.125, 0.875, 0.2326], ["Sb", 0.375, 0.625, 0.2326], ["Sb", 0.625, 0.375, 0.2326], ["Sb", 0.875, 0.125, 0.2326], ["Sb", 0.625, 0.875, 0.2326], ["Sb", 0.875, 0.625, 0.2326], ["Ga", 0.0, 0.25, 0.1861], ["Ga", 0.25, 0.0, 0.1861], ["Ga", 0.0, 0.75, 0.1861], ["Ga", 0.25, 0.5, 0.1861], ["Ga", 0.5, 0.25, 0.1861], ["Ga", 0.75, 0.0, 0.1861], ["Ga", 0.5, 0.75, 0.1861], ["Ga", 0.75, 0.5, 0.1861], ["Sb", 0.125, 0.125, 0.1395], ["Sb", 0.375, 0.375, 0.1395], ["Sb", 0.125, 0.625, 0.1395], ["Sb", 0.375, 0.875, 0.1395], ["Sb", 0.625, 0.125, 0.1395], ["Sb", 0.875, 0.375, 0.1395], ["Sb", 0.625, 0.625, 0.1395], ["Sb", 0.875, 0.875, 0.1395], ["Ga", 0.0002, 0.0056, 0.0928], ["Ga", 0.2482, 0.2467, 0.0913], ["Ga", 0.0039, 0.5009, 0.0937], ["Ga", 0.2576, 0.7414, 0.0926], ["Ga", 0.4974, 0.9996, 0.0918], ["Ga", 0.7493, 0.2491, 0.0932], ["Ga", 0.5029, 0.5004, 0.0917], ["Ga", 0.7502, 0.7473, 0.0938], ["Sb", 0.1276, 0.3802, 0.0474], ["Sb", 0.3692, 0.1157, 0.0403], ["Sb", 0.1343, 0.8778, 0.0462], ["Sb", 0.3886, 0.6287, 0.0439], ["Sb", 0.6367, 0.3781, 0.0429], ["Sb", 0.8822, 0.1379, 0.0467], ["Sb", 0.62, 0.8635, 0.0479], ["Sb", 0.8682, 0.6111, 0.0456], ["Ga", 0.9907, 0.2786, 0.9993], ["Ga", 0.2739, 0.9605, 0.9917], ["Ga", 0.9574, 0.7884, 0.0184], ["Ga", 0.2782, 0.4758, 0.0022], ["Ga", 0.466, 0.2897, 0.0081], ["Ga", 0.7596, 0.9952, 0.0111], ["Ga", 0.5715, 0.7048, 0.9894], ["Ga", 0.7688, 0.4779, 0.9874], ["O", 0.5627, 0.4534, 0.8886], ["O", 0.2316, 0.5189, 0.581], ["O", 0.0283, 0.0837, 0.794], ["O", 0.3383, 0.9507, 0.6547], ["O", 0.6346, 0.5232, 0.7157], ["Al", 0.6202, 0.2345, 0.6007], ["O", 0.321, 0.7086, 0.6664], ["O", 0.743, 0.367, 0.6661], ["O", 0.6616, 0.267, 0.9357], ["O", 0.8323, 0.2116, 0.7965], ["Al", 0.1176, 0.8127, 0.7325], ["O", 0.7013, 0.8436, 0.6243], ["O", 0.1283, 0.8982, 0.859], ["Al", 0.6605, 0.4554, 0.7602], ["Al", 0.4584, 0.9935, 0.6238], ["Al", 0.6595, 0.2786, 0.6916], ["Al", 0.1463, 0.1601, 0.7991], ["O", 0.5416, 0.9607, 0.511], ["Al", 0.5033, 0.5763, 0.9084], ["Al", 0.7948, 0.8238, 0.9465], ["O", 0.3623, 0.8062, 0.889], ["O", 0.1578, 0.9288, 0.7078], ["Al", 0.9016, 0.4767, 0.7981], ["Al", 0.0906, 0.9554, 0.8112], ["O", 0.792, 0.609, 0.8637], ["Y", 0.363, 0.1634, 0.5604], ["Y", 0.8744, 0.8858, 0.5298], ["O", 0.8976, 0.3835, 0.972], ["Y", 0.6614, 0.5083, 0.6376], ["Al", 0.0781, 0.0729, 0.5247], ["Al", 0.3122, 0.2909, 0.8041], ["O", 0.5521, 0.1789, 0.5576], ["Al", 0.7616, 0.2366, 0.8445], ["O", 0.0159, 0.9665, 0.5], ["O", 0.9649, 0.5952, 0.7783], ["O", 0.4246, 0.9217, 0.8105], ["Al", 0.2661, 0.0106, 0.6941], ["O", 0.2368, 0.2796, 0.5728], ["Al", 0.0196, 0.1807, 0.9237], ["O", 0.221, 0.2157, 0.7595], ["O", 0.4699, 0.8359, 0.6167], ["O", 0.8408, 0.7003, 0.9293], ["Y", 0.3865, 0.532, 0.6553], ["O", 0.7001, 0.3247, 0.7435], ["Al", 0.5065, 0.8916, 0.5561], ["O", 0.0835, 0.1058, 0.8857], ["Al", 0.7203, 0.6165, 0.9162], ["Al", 0.4108, 0.4931, 0.7685], ["O", 0.1527, 0.6869, 0.9063], ["O", 0.4696, 0.6375, 0.9547], ["O", 0.8369, 0.4987, 0.6061], ["O", 0.7386, 0.1184, 0.8747], ["Al", 0.7392, 0.6494, 0.8152], ["Al", 0.8271, 0.0857, 0.6993], ["O", 0.6333, 0.1198, 0.4818], ["O", 0.8835, 0.2876, 0.5869], ["O", 0.4114, 0.1352, 0.6222], ["Al", 0.1215, 0.755, 0.8626], ["Al", 0.8418, 0.2873, 0.7472], ["Al", 0.3752, 0.9308, 0.9158], ["Y", 0.5218, 0.8097, 0.8526], ["O", 0.5955, 0.5263, 0.5253], ["Y", 0.864, 0.6713, 0.5892], ["O", 0.6547, 0.9129, 0.8344], ["Al", 0.3433, 0.7094, 0.7183], ["O", 0.7652, 0.4759, 0.926], ["O", 0.9659, 0.5209, 0.6843], ["Al", 0.2809, 0.405, 0.552], ["O", 0.1332, 0.6269, 0.4968], ["O", 0.6475, 0.3684, 0.5814], ["O", 0.0839, 0.1969, 0.9701], ["O", 0.565, 0.6636, 0.6569], ["Al", 0.1981, 0.6092, 0.7796], ["Al", 0.4229, 0.2219, 0.6657], ["O", 0.2031, 0.3974, 0.5063], ["O", 0.3758, 0.5816, 0.8869], ["Al", 0.9141, 0.6445, 0.8884], ["O", 0.2889, 0.159, 0.691], ["O", 0.7311, 0.1402, 0.608], ["O", 0.9883, 0.7766, 0.5618], ["Al", 0.3507, 0.0364, 0.8259], ["O", 0.0245, 0.3185, 0.9034], ["Y", 0.058, 0.2939, 0.5592], ["O", 0.6405, 0.6764, 0.4783], ["O", 0.6958, 0.1426, 0.7028], ["Al", 0.0115, 0.5269, 0.7341], ["O", 0.2121, 0.5466, 0.9588], ["Al", 0.3103, 0.4975, 0.8542], ["O", 0.8093, 0.9835, 0.6616], ["Al", 0.5771, 0.0656, 0.7085], ["O", 0.7605, 0.9163, 0.9079], ["O", 0.3826, 0.8721, 0.9685], ["Al", 0.9051, 0.3994, 0.9165], ["Al", 0.0885, 0.3625, 0.8588], ["O", 0.7932, 0.2458, 0.5199], ["Al", 0.4517, 0.9194, 0.7586], ["O", 0.581, 0.9729, 0.7481], ["O", 0.106, 0.1959, 0.4995], ["O", 0.9834, 0.4191, 0.8326], ["O", 0.9772, 0.7386, 0.8579], ["Y", 0.3121, 0.7083, 0.9407], ["O", 0.5388, 0.4611, 0.792], ["Al", 0.7565, 0.9803, 0.8608], ["O", 0.4163, 0.3715, 0.5429], ["O", 0.1817, 0.4673, 0.8746], ["O", 0.6803, 0.6382, 0.5907], ["O", 0.6352, 0.3025, 0.8442], ["Y", 0.9078, 0.371, 0.6464], ["Al", 0.9946, 0.655, 0.6664], ["O", 0.6528, 0.8158, 0.9587], ["O", 0.446, 0.7955, 0.7339], ["O", 0.1784, 0.2755, 0.83], ["Al", 0.6883, 0.9987, 0.6248], ["O", 0.7706, 0.0331, 0.5434], ["O", 0.2131, 0.0336, 0.8085], ["Al", 0.6274, 0.0669, 0.5352], ["Y", 0.5941, 0.6926, 0.7214], ["O", 0.1318, 0.6791, 0.8179], ["Y", 0.1408, 0.6947, 0.5611], ["Al", 0.8886, 0.0778, 0.7893], ["Al", 0.181, 0.0094, 0.8912], ["Al", 0.9768, 0.7253, 0.8024], ["O", 0.2027, 0.0393, 0.5467], ["O", 0.9801, 0.1208, 0.5596], ["O", 0.9244, 0.4034, 0.7521], ["Al", 0.3329, 0.8184, 0.6339], ["O", 0.6022, 0.6692, 0.8905], ["O", 0.3785, 0.3796, 0.9817], ["O", 0.9802, 0.4419, 0.526], ["O", 0.6859, 0.0498, 0.963], ["O", 0.57, 0.0098, 0.6598], ["Al", 0.7897, 0.8366, 0.6672], ["O", 0.6764, 0.6028, 0.9705], ["O", 0.2149, 0.4958, 0.6674], ["Al", 0.1404, 0.4983, 0.623], ["O", 0.377, 0.3566, 0.6741], ["O", 0.2253, 0.9608, 0.9379], ["Al", 0.3554, 0.1527, 0.7436], ["O", 0.4828, 0.1756, 0.7157], ["O", 0.564, 0.2617, 0.6505], ["O", 0.8422, 0.0165, 0.7452], ["O", 0.4059, 0.5796, 0.7263], ["O", 0.0706, 0.3764, 0.6197], ["O", 0.3164, 0.5539, 0.8038], ["O", 0.5173, 0.9485, 0.9046], ["Y", 0.8081, 0.4079, 0.5479], ["O", 0.3508, 0.3667, 0.76], ["O", 0.059, 0.6203, 0.6195], ["O", 0.3859, 0.163, 0.8003], ["O", 0.5871, 0.9869, 0.5847], ["Al", 0.1289, 0.5471, 0.9164], ["O", 0.8838, 0.7371, 0.6517], ["O", 0.8566, 0.9784, 0.8238], ["Al", 0.6516, 0.67, 0.5346], ["Y", 0.737, 0.8836, 0.7752], ["O", 0.2357, 0.8195, 0.5954], ["O", 0.3839, 0.3739, 0.8417], ["O", 0.3227, 0.0318, 0.8778], ["Y", 0.2288, 0.3555, 0.708], ["O", 0.7303, 0.803, 0.7133], ["O", 0.8147, 0.3325, 0.8789], ["O", 0.8965, 0.2122, 0.7062], ["O", 0.8845, 0.1576, 0.9367], ["O", 0.4952, 0.499, 0.6073], ["O", 0.7594, 0.5119, 0.7938], ["O", 0.5527, 0.7589, 0.5554], ["O", 0.0445, 0.7063, 0.7112], ["O", 0.8486, 0.8647, 0.4655], ["O", 0.3872, 0.9688, 0.568], ["Al", 0.53, 0.4384, 0.5613], ["Al", 0.8376, 0.1565, 0.5636], ["Al", 0.747, 0.1554, 0.9304], ["O", 0.2449, 0.8088, 0.5176], ["O", 0.0456, 0.847, 0.7798], ["Al", 0.2594, 0.912, 0.5544], ["Al", 0.6812, 0.3688, 0.9007], ["O", 0.2305, 0.7263, 0.7491], ["O", 0.6199, 0.7103, 0.7952], ["O", 0.8643, 0.8787, 0.9881], ["O", 0.7841, 0.7297, 0.5332], ["Al", 0.6283, 0.9417, 0.9349], ["O", 0.9843, 0.5322, 0.9101], ["Al", 0.5287, 0.3917, 0.8405], ["O", 0.1474, 0.5004, 0.7492], ["O", 0.3533, 0.0079, 0.7384], ["O", 0.8342, 0.7464, 0.7976], ["Al", 0.5908, 0.7456, 0.6123]]}, "definitions": "The barrier for holes is the channel's valence edge less the insulator's, and that for electrons is the insulator's conduction edge less the channel's. By our own rule, the glass's valence edge passes over one filled level for every 20 anions, which in oxides usually puts it 0.2 to 0.7 eV under the highest, and with nitrogen can put it further. Its conduction edge passes over up to as many empty levels that are spread over fewer than ten atoms.", "run_times": ["r²SCAN and HSE06 on the channel's crystal in our DFT code (8 atoms): 64 s on 16 vCPUs (AMD EPYC).", "melt, quench and vibrations of the glass with PET-MAD, 6 runs (115 atoms): 1,023 to 2,769 s each on 4 vCPUs (AMD EPYC, Intel Xeon).", "r²SCAN relaxation of the glass in our DFT code, 6 runs (115 atoms): 111 to 410 s each on 16 vCPUs (AMD EPYC, Intel Xeon).", "levels of the glass in our DFT code, once with HSE06 and twice with dielectric-dependent PBE0, 6 runs (115 atoms): 162 to 197 s each on 16 vCPUs (AMD EPYC).", "melt and quench of the insulator on the channel with PET-MAD, 10 runs (275 atoms): 1,035 to 1,740 s each on 16 vCPUs (AMD EPYC, Intel Xeon).", "r²SCAN relaxation of the stack in our DFT code, 10 runs (275 atoms): 276 to 1,028 s each on 16 vCPUs (AMD EPYC, Intel Xeon)."]}